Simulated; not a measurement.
{"formula": "SrPdZn2", "space_group": "Cmcm", "property": "Bader charges", "method": {"name": "r²SCAN, with Bader's analysis of the density", "program": "our DFT code", "known_error": "In our tests on over 100 crystals, our DFT code's and VASP's mean charges of an element differed by 0.01 e in the median, and by about 0.3 e at most, in perchlorates, where our DFT code's match a calculation with all the electrons."}, "notes": ["A Bader charge is not an oxidation state: in a salt it's usually smaller, and in an alloy it also counts how the atoms share the space.", "Our own script averages the atoms' charges, and gives any maximum of the density on a bond between two like atoms of a non-metal or metalloid to those atoms.", "Electrons between the atoms, as in an electride, count as an atom's unless the density has a maximum there."], "values": {"mean_charges_e": {"Sr": 1.35, "Pd": -1.05, "Zn": -0.15}, "mean_basin_volumes_Å3": {"Sr": 20.4, "Pd": 23.8, "Zn": 21.0}}, "structure": {"cell": {"a": 4.186, "b": 10.968, "c": 7.508}, "sites": [["Sr", "4c", 0, 0.0538, 0.25], ["Pd", "4c", 0, 0.7777, 0.25], ["Zn", "8f", 0, 0.3268, 0.0609]], "relaxed_in": "r²SCAN", "starting_structure": "a calculated one from the Alexandria database"}, "ground_state": {"method": "r²SCAN", "program": "our DFT code", "energy_above_hull_meV_per_atom": 13, "magnetic_order": "none"}, "run_times": {"this_property": ["Our DFT code, r²SCAN single point with Bader charges (8 atoms, 540 k-points): 24 s on 4 vCPUs (AMD EPYC)."]}}